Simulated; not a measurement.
{"fragment": "cyclo[CCHCHCHCH]", "formula": "C5H4", "covered_by": "Si*, 24 in the cell, or 15.2 a nm²", "face": "MnP-type RhSi(011)", "about": "Part of a network of reactions for the thermal atomic layer deposition of RhSi on itself. The slab was cut from the crystal at rev-vdW-DF2's lattice (a = 5.570, b = 3.107, c = 6.393 Å), and is 7.0 Å thick, with its lowest 50% of atoms held and Si outermost. In rev-vdW-DF2 it had the lowest surface energy of 38 endings of 9 low-index faces that aren't polar, each in its smallest cell, at chemical potentials midway between those of the film's equilibria with its two neighbouring solids. In rev-vdW-DF2's tests of this slab with Cl, CO and an adatom, a finer k-mesh than the energies' moved an energy of adsorption by up to 0.02 eV (1.2%), and more held layers by 0.05 eV (3.8%), where the percentages are of those energies' mean size. The film is taken to be this form of the crystal, though it may grow in another, or be amorphous.", "method": "Plane-wave PAW DFT in our DFT code. rev-vdW-DF2 made the structures and vibrations, from starts that learned potentials proposed, and r²SCAN+rVV10, optB88-vdW and RPBE are single points on those structures. optB88-vdW is close kin to rev-vdW-DF2, so their agreement shows little. RPBE has no dispersion, so it binds large fragments too weakly, to the slab and to each other. A star marks what is adsorbed. Energies are electronic, with no zero-point energy unless they say so. PET-MAD ran with D3 dispersion. The slab is Rh48Si48, with its lowest 48 atoms held, in a cell of 1.58 nm² by 25 Å, with a dipole correction. Its k-mesh is 2×2 shifted for structures and 2×2 shifted for energies, which are extrapolated from a Gaussian smearing of 0.2 eV. Each energy had a search for lower electronic states. rev-vdW-DF2's also tested for a magnet, and the other methods have spin only where it found one. In a bond or a structure the slab's atoms are marked (s) and the layer's (l), and z is from the slab's highest atom under the layer alone. Atoms count as bonded within 1.22 times the sum of their covalent radii plus 0.1 Å, and hollows of different stacking aren't told apart. Wavenumbers are with the slab held still, so by the reduced mass the stretch of a bond to one of its atoms is too low, by up to about half where that atom is much the lighter. The layer is held still too, so the stretch of a heavy atom's bond to one of its light atoms can be several times too low. The layer serves as the surface. Its atoms stay near their places in the lowest arrangement found in which all touch the slab, and none of the slab's moves by over about 1.8 Å. Each energy is taken against that layer alone. Whatever the equation names is added to the whole layer. Whether such a layer would form, or last at a process's temperature, isn't tested here.", "the_layer_alone_in_rev-vdW-DF2": {"copies_by_their_bonds": {"Si to 2 Rh and 1 Si": 8, "Si to 1 Si": 7, "Si to 1 Rh and 1 Si": 5, "Si to 1 Rh and 2 Si": 4}, "contacts_of_bonding_length_between_copies": {"Si–Si": 34}}, "known_errors": ["Against 9 binding energies of H, O and small molecules on Ru, Rh and Ir, derived from measurements, the mean absolute error was 0.33 eV (29% of the mean size) in rev-vdW-DF2, 0.49 (43%) in r²SCAN+rVV10, 0.33 (29%) in optB88-vdW and 0.29 (25%) in RPBE. In rev-vdW-DF2, all of them were too strong. RPBE's error is mostly that of NH₃ and two alkanes, which it binds too weakly or not at all. In rev-vdW-DF2, 7 differences between them of over 0.2 eV (0.61 on average) were 25% off, and 100% had the right sign. So rev-vdW-DF2 missed our pass mark (0.2 eV and 25%, with differences under 50% off and 85% right in sign). Trends between faces are barely tested. No measured case had a halogen, a precursor or a large ligand, or was on Mo or a compound.", "That check is of clean faces. Among spectators only two values were checked, water's binding among O on Ru and CO's barrier to burning among O on Rh (with 0.44 of a layer, against the measured 0.5), and the mean absolute error was 0.18 eV (20% of the mean size) in rev-vdW-DF2, 0.33 (37%) in r²SCAN+rVV10, 0.18 (21%) in optB88-vdW and 0.27 (30%) in RPBE. These are too few for a pass.", "A lower arrangement may exist. A fragment that is no step's reactant has seldom had such a start.", "Of 161 random states and tops on covered faces, a search twice as long from another seed found one lower by over 0.1 eV for 29 (18%), by 1.12 eV at most, and only a higher one for 25. It found one for 1 of the 2 that had none.", "In 14 random cases with no spin in the narrower cells, VASP's r²SCAN+rVV10 gave the saddles' heights over their two ends within 0.008 eV of this program's on average (1.0% of their mean size), and 0.04 eV at worst."], "search": "The learned potential PET-MAD relaxed 112 starts, and then 96 changes to the lowest. Another learned potential relaxed the lowest again, with more starts. DFT relaxed 2 of the proposed structures.", "reaction": "5 CH4(g) → cyclo[CCHCHCHCH]* + 8 H2(g)", "its_energy_eV": {"covered": {"rev-vdW-DF2": 5.21, "r²SCAN+rVV10": 5.82, "optB88-vdW": 5.14, "RPBE": 6.52, "range": "1.38 eV, 24% of their mean size (0.68 eV without RPBE)", "signs": "agree"}, "clean": {"rev-vdW-DF2": 5.58, "r²SCAN+rVV10": 6.21, "optB88-vdW": 5.54, "RPBE": 7.06}}, "rise_from_the_clean_face_eV": {"rev-vdW-DF2": -0.37, "r²SCAN+rVV10": -0.39, "optB88-vdW": -0.41, "RPBE": -0.54, "range": "0.17 eV, 40% of their mean size (0.04 eV without RPBE)", "signs": "agree"}, "in_rev-vdW-DF2": {"bonded": "C to 1 Si (×2)", "bonded_on_the_clean_face": "C to 1 Rh and 1 Si; C to 1 Si", "bonds_to_the_slab_Å": {"C1–Si(l)": [1.86], "C8–Si(l)": [1.95]}, "own_bonds_Å": {"C1–C2": 1.39, "C2–H3": 1.09, "C2–C4": 1.44, "C4–H5": 1.09, "C4–C6": 1.37, "C6–H7": 1.09, "C1–C8": 1.5, "C6–C8": 1.47, "C8–H9": 1.1}, "bader_charge_e": -1.27, "bader_charges_e": {"C1": -0.76, "C2": -0.04, "H3": 0.03, "C4": -0.03, "H5": 0.04, "C6": -0.06, "H7": 0.05, "C8": -0.57, "H9": 0.06}, "work_function_eV": {"the_layer_alone": 4.76, "with_it": 4.57}, "structure_Å": "C1 0.00 0.00 3.31; C2 0.37 -1.18 3.94; H3 -0.10 -2.15 3.78; C4 1.50 -0.95 4.79; H5 1.99 -1.71 5.40; C6 1.87 0.37 4.70; H7 2.69 0.86 5.23; C8 0.99 1.04 3.73; H9 0.64 2.06 3.94; Si(l) -1.18 0.10 1.87; Si(l) 2.01 1.15 2.06"}, "run_times": ["a search for a fragment's layers with the learned potential PET-MAD (132 atoms): 6,828 s on 16 vCPUs (AMD EPYC).", "anneals by molecular dynamics, and relaxations with a learned potential, and not DFT (120 atoms): 67 s on one shared H100.", "relaxations with a learned potential, and not DFT, 2 runs (120 to 129 atoms): 1 to 16 s each on one shared H100.", "rev-vdW-DF2 relaxation of a slab in our DFT code, 7 runs (120 to 129 atoms): 104 to 294 s each on 16 vCPUs (AMD EPYC, Intel Xeon).", "rev-vdW-DF2 single point on a slab in our DFT code, with a search for lower electronic states, 4 runs (120 to 129 atoms): 62 to 582 s each on 16 vCPUs (AMD EPYC, Intel Xeon).", "a search for a fragment's poses with the learned potential PET-MAD (129 atoms): 1,931 s on 16 vCPUs (Intel Xeon).", "r²SCAN+rVV10 single point on a slab in our DFT code, with a search for lower electronic states, 2 runs (120 to 129 atoms): 136 to 222 s each on 16 vCPUs (AMD EPYC, Intel Xeon).", "optB88-vdW single point on a slab in our DFT code, with a search for lower electronic states, 2 runs (120 to 129 atoms): 39 to 89 s each on 16 vCPUs (AMD EPYC, Intel Xeon).", "RPBE single point on a slab in our DFT code, with a search for lower electronic states, 2 runs (120 to 129 atoms): 34 to 42 s each on 16 vCPUs (AMD EPYC, Intel Xeon).", "rev-vdW-DF2 force constants of an adsorbate by finite differences in our DFT code, 2 runs (129 atoms): 753 to 1,059 s each on 16 vCPUs (Intel Xeon)."]}